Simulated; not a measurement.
{"property": "hyperfine couplings of a paramagnetic defect, as ESR and ENDOR would see them", "host": "monoclinic HfO₂", "formula": "HfO2", "defect": "In on a site of Hf next to an interstitial Li", "symbol": "In_Hf–Li_i", "charge": -1, "spin_S": "1/2", "method": "Every coupling is calculated by DFT, and not measured, in the plane-wave PAW program VASP 6.6.1 (a patched build), with the tensors as in Szász, Hornos, Marsman and Gali (Phys. Rev. B 88, 075202). Each is under its method's name: the screened hybrid HSE06; DD-PBE0, an unscreened hybrid with a share of 1/ε∞ = 0.22 of exact exchange (with ε∞ from r²SCAN in our DFT code); the meta-GGA r²SCAN; or the GGA PBEsol. With less exact exchange a trapped carrier tends to spread further. The cell has 144 sites, on r²SCAN's lattice from our DFT code, with the Γ point alone, a cutoff of 435 eV and the PAW files Hf_sv, In_d, Li_sv_GW and O. The starting structure and the spin came from an earlier search over sites, shapes and spins, in r²SCAN and HSE06 in our DFT code. HSE06 relaxed it at that spin, aiming at forces under 0.05 eV/Å. Each method was then made self-consistent at that one structure and spin, from HSE06's orbitals. The contact term includes VASP's perturbative term for the core's polarisation at O, which VASP finds with a GGA's potential in every method. It leaves out the frozen core's polarisation at Hf and In. No quadrupole coupling is given for Hf, as the field gradient there depends too much on the PAW file or on spin–orbit coupling. The calculation is scalar-relativistic, with no spin–orbit coupling, and so has no g shift and no orbital term. It has no vibrations either. Nuclear spins, moments and abundances are from EasySpin's table, after Stone (IAEA INDC(NDS)-0658 and 0650).", "lab_check": "Couplings of a host's own d metal, or of a guest like it, with spin in its d shell are hardly checked, and may be as poor as those of other transition metals. For transition-metal guests' own nuclei, the method missed its check against 28 measured couplings: HSE06's median error in a coupling's size was 39%, with 8 within 30%. DD-PBE0's was 39%, r²SCAN's 51% and PBEsol's 48%. Even the 16 d³ and d⁵ ions of V to Fe, which have little orbital moment, were all too small in size in HSE06, by 30 to 57%. The 5 d⁷ and d⁸ ions of Co, Ni and Cu, whose orbital term is left out, were all too large, by 15 to 216%. For nuclei other than transition-metal guests' own, the method passed its check against 73 measured couplings of 45 centres: HSE06's median error in a coupling's size was 7%, with 65 within 30%. DD-PBE0's was 7%, r²SCAN's 10% and PBEsol's 19%. HSE06's median error in 16 measured quadrupole couplings' sizes was 8%, and 58 of 71 centres had the point group of their source's model. Signs weren't checked, and many of the measured values were read from abstracts or from others' tables. Another 8 measured centres have no finished calculation.", "known_error": "In tests in HSE06 on a few centres, the largest coupling of the atom with the most spin changed by up to 7% in a cell twice as large (5 centres, in SiC, AlN, Si₃N₄ and HfO₂), by up to 3% with a higher cutoff and finer grids (9 centres), and by under 1% when relaxed further (10). In the first two of those tests, weaker couplings changed by up to 11% and 6%. All of those were at the Γ point. For five more centres in smaller cells of InGaZnO₄, In₂O₃ and ZnO, three of them at a mean-value point, the higher cutoff and finer grids changed none by over 4%. In narrower gaps the spin reaches further, and the errors are larger: for Se⁺ in Si, in PBEsol, 512 sites on a mesh changed the nearest Si's coupling by about 20%, and a weaker one by over a factor of two. Each PAW file was tested on a few small radicals or free ions, against all-electron X2C in PySCF in the same functional, with the coupling's operator by our own code. Each isotope below has VASP's error in a for the worst test with s-like spin, and for the worst with pure p or d spin, whose a comes from polarisation alone, where there was such a test. Those errors are percentages of the all-electron HSE06 value, and a positive one lies on the side away from zero. With p or d spin, much of r²SCAN's and PBEsol's difference from HSE06 in a is this error in the core's treatment, so b and the atoms' spins compare the functionals more fairly. The field gradients weren't tested in that way. Quadrupole couplings of B, Zn, Ga, Ge and In may be somewhat off. Searching 61 defects again, with three times the random moves, found a lower state at 7 of their 183 stable charges (4%).", "definitions": "Couplings are for H = S·A·I, with the state's whole spin S, and include the sign of the isotope's magnetic moment. The isotropic part a is the contact term. The axial part b is half of the dipolar principal value of largest size, so an axial tensor has a + 2b along its axis and a − b across it. At g = 2, 28.0 MHz splits a line by 1 mT. Vzz is the electric field gradient's principal value of largest size, and η is |Vxx − Vyy|/|Vzz|. In the methods other than HSE06, b and Vzz are from the principal values whose axes lie nearest to HSE06's. An atom's spin is the net spin, in electrons, of all the space that is nearer to it than to any other atom, so a vacancy's is shared among its neighbours. The parts by angular momentum are those within its PAW sphere, which misses much of a diffuse orbital and can take in some of a neighbour's. Places are in Å from the defect's middle. They and the axes are in the Cartesian frame of the primitive cell below. A small v is a vacancy.", "notes": ["In the search this charge was never the lowest, at any Fermi level in the gap, so it would be seen only out of equilibrium, as after light or irradiation.", "Spin lies in the d shell of Hf. Except in high-spin d⁵ and octahedral d³, the missing orbital term can change its couplings by up to a factor of three, or even their sign.", "The quadrupole coupling of Li may be somewhat too large. "], "structure_in_HSE06": {"in_words": "One Li lies between the sites, with 4 O at 1.88 to 1.96 Å, 1 In at 2.42 Å and 1 Hf at 2.53 Å. One In lies on a 7-fold site of Hf, with 7 O at 2.14 to 2.42 Å and 1 Li at 2.42 Å. Those two atoms are 2.42 Å apart.", "atoms_as_element_x_y_z_spin": ["Li -0.86 -0.11 0.84 0.01", "In 0.86 0.11 -0.84 0.00", "O -1.36 -1.76 1.59 0.05", "O -0.44 1.59 0.09 0.00", "O -0.87 0.70 2.60 0.01", "O -1.05 -0.92 -0.93 0.00", "O 2.41 1.29 -1.73 0.00", "O -0.01 0.79 -2.69 0.00", "O 1.90 -1.47 -1.94 0.00", "O 1.41 -1.33 0.74 0.00", "O 1.94 1.23 1.01 0.00", "Hf -2.75 -0.42 2.50 0.30", "O -3.24 1.12 0.97 0.01", "Hf 0.32 2.27 1.94 0.01", "Hf -2.17 -2.48 -0.25 0.00"]}, "spin_on_all_atoms_by_element": {"HSE06": {"Hf": 0.63, "In": 0.0, "Li": 0.01, "O": 0.35}, "DD-PBE0": {"Hf": 0.63, "In": 0.0, "Li": 0.01, "O": 0.35}, "r²SCAN": {"Hf": 0.64, "In": 0.0, "Li": 0.01, "O": 0.35}, "PBEsol": {"Hf": 0.62, "In": 0.0, "Li": 0.01, "O": 0.36}}, "isotopes": {"¹¹⁵In": {"I": "9/2", "γ/2π_MHz/T": 9.386, "Q_barn": 0.77, "natural_abundance_percent": 95.71, "tests_on_radicals": {"with s-like spin": {"all_electron_a_in_HSE06_MHz": 3007, "VASP's_error_percent": {"HSE06": -3, "r²SCAN": 0, "PBEsol": 1}}, "with pure p spin": {"all_electron_a_in_HSE06_MHz": -489, "VASP's_error_percent": {"HSE06": -3, "r²SCAN": 2, "PBEsol": -2}}, "VASP's_error_in_b_in_HSE06_percent": 0}}, "⁷Li": {"I": "3/2", "γ/2π_MHz/T": 16.548, "Q_barn": -0.04, "natural_abundance_percent": 92.41, "tests_on_radicals": {"with s-like spin": {"all_electron_a_in_HSE06_MHz": 385, "VASP's_error_percent": {"HSE06": -5, "r²SCAN": -7, "PBEsol": -4}}}}, "¹⁷⁷Hf": {"I": "7/2", "γ/2π_MHz/T": 1.728, "Q_barn": 3.37, "natural_abundance_percent": 18.6, "tests_on_radicals": {"with pure d spin": "none", "with s-like spin": {"all_electron_a_in_HSE06_MHz": 511, "VASP's_error_percent": {"HSE06": 10, "r²SCAN": 10, "PBEsol": 12}}, "VASP's_error_in_b_in_HSE06_percent": -7}}, "¹⁷O": {"I": "5/2", "γ/2π_MHz/T": -5.774, "Q_barn": -0.0256, "natural_abundance_percent": 0.038, "tests_on_radicals": {"with s-like spin": {"all_electron_a_in_HSE06_MHz": -275, "VASP's_error_percent": {"HSE06": 3, "r²SCAN": 15, "PBEsol": 6}}, "with pure p spin": {"all_electron_a_in_HSE06_MHz": -58.8, "VASP's_error_percent": {"HSE06": 5, "r²SCAN": 69, "PBEsol": 19}}, "VASP's_error_in_b_in_HSE06_percent": 2}}}, "about_the_shells": "No symmetry was imposed on the runs. The approximate point group has those of the crystal's operations that keep the nearby atoms within 0.07 Å (0.2 Å in a flexible network, if its bonds match), and the main spins and their couplings within 15%, in HSE06 or on a mesh if one was run. Spins and tensors are averaged over it, since the supercell and its k-point often have less symmetry than the defect. Where they split like nuclei by more than that, the group found is too low. A shell is the nuclei of one element that lie about as far from the defect's middle and whose principal values match within about 5% of the largest, by symmetry or by chance. Its values are their mean, and its place, neighbours and axis are those of one of them. Only the defect's own atoms, those with the most spin and the most strongly coupled are given, and none that lies nearly as close to the defect's image in the next cell. The values are for one frozen structure, whose spin can be gathered on fewer atoms than ESR finds. A real centre that hops or tunnels between like distortions shows their average, and one on another of the host's sites may differ.", "approximate_point_group": "C1", "shells": [{"nucleus": "¹¹⁵In", "count": 1, "role": "the defect's own", "place_Å": "0.86 0.11 -0.84", "from_the_nearest_atom_with_the_most_spin_Å": 4.95, "neighbours": "7 O at 2.14 to 2.42 Å and 1 Li at 2.42 Å", "spin_on_each_atom": {"HSE06": 0.0, "DD-PBE0": 0.0, "r²SCAN": 0.001, "PBEsol": 0.001}, "isotropic_a_MHz": {"HSE06": 12.5, "DD-PBE0": 13.4, "r²SCAN": 21.9, "PBEsol": 48.7}, "axial_b_MHz": {"HSE06": 0.09, "DD-PBE0": 0.08, "r²SCAN": 0.07, "PBEsol": 0.07}, "principal_values_in_HSE06_MHz": [12.6, 12.5, 12.3], "quadrupole_coupling_eQVzz/h_MHz": {"HSE06": 87.9, "DD-PBE0": 87.7, "r²SCAN": 85.1, "PBEsol": 85.8}, "η_in_HSE06": 0.82}, {"nucleus": "⁷Li", "count": 1, "role": "the defect's own", "place_Å": "-0.86 -0.11 0.84", "from_the_nearest_atom_with_the_most_spin_Å": 2.53, "neighbours": "4 O at 1.88 to 1.96 Å, 1 In at 2.42 Å and 1 Hf at 2.53 Å", "spin_on_each_atom": {"HSE06": 0.013, "DD-PBE0": 0.013, "r²SCAN": 0.011, "PBEsol": 0.013}, "spin_in_its_sphere_in_HSE06": {"p": 0.001}, "isotropic_a_MHz": {"HSE06": -0.89, "DD-PBE0": -0.87, "PBEsol": -0.68}, "axial_b_MHz": {"HSE06": 0.79, "DD-PBE0": 0.78, "r²SCAN": 0.7, "PBEsol": 0.64}, "principal_values_in_HSE06_MHz": [-1.96, -1.4, 0.69], "axis_of_b_in_HSE06": "0.83 0.17 -0.53", "quadrupole_coupling_eQVzz/h_MHz": {"HSE06": -0.5, "DD-PBE0": -0.5, "r²SCAN": -0.5, "PBEsol": -0.47}, "η_in_HSE06": 0.31}, {"nucleus": "¹⁷⁷Hf", "count": 1, "role": "the one with the most spin in HSE06", "place_Å": "-2.75 -0.42 2.50", "neighbours": "7 O at 2.07 to 2.24 Å and 1 Li at 2.53 Å", "spin_on_each_atom": {"HSE06": 0.303, "DD-PBE0": 0.297, "r²SCAN": 0.278, "PBEsol": 0.236}, "spin_in_its_sphere_in_HSE06": {"s": 0.002, "p": 0.003, "d": 0.271}, "isotropic_a_MHz": {"HSE06": -28.2, "DD-PBE0": -25.4, "r²SCAN": -30.1}, "axial_b_MHz": {"HSE06": 7.84, "DD-PBE0": 7.93, "r²SCAN": 5.97, "PBEsol": 6.71}, "principal_values_in_HSE06_MHz": [-41.7, -30.3, -12.5], "axis_of_b_in_HSE06": "0.09 0.99 -0.10"}, {"nucleus": "¹⁷⁷Hf", "count": 1, "place_Å": "-4.76 -2.89 1.95", "from_the_nearest_atom_with_the_most_spin_Å": 3.23, "neighbours": "7 O at 2.08 to 2.24 Å", "spin_on_each_atom": {"HSE06": 0.148, "DD-PBE0": 0.147, "r²SCAN": 0.141, "PBEsol": 0.13}, "spin_in_its_sphere_in_HSE06": {"s": 0.001, "p": 0.002, "d": 0.124}, "isotropic_a_MHz": {"HSE06": -19.0, "DD-PBE0": -17.9, "r²SCAN": -25.2, "PBEsol": -10.2}, "axial_b_MHz": {"HSE06": 5.26, "DD-PBE0": 5.36, "r²SCAN": 4.56, "PBEsol": 4.97}, "principal_values_in_HSE06_MHz": [-25.5, -22.9, -8.43], "axis_of_b_in_HSE06": "0.98 0.18 0.05"}, {"nucleus": "¹⁷⁷Hf", "count": 1, "place_Å": "-5.27 0.14 4.59", "from_the_nearest_atom_with_the_most_spin_Å": 3.31, "neighbours": "7 O at 2.04 to 2.24 Å", "spin_on_each_atom": {"HSE06": 0.032, "DD-PBE0": 0.033, "r²SCAN": 0.036, "PBEsol": 0.041}, "spin_in_its_sphere_in_HSE06": {"s": 0.001, "d": 0.031}, "isotropic_a_MHz": {"HSE06": 14.0, "DD-PBE0": 14.2, "r²SCAN": 9.18, "PBEsol": 12.0}, "axial_b_MHz": {"HSE06": -0.84, "DD-PBE0": -0.88, "r²SCAN": -0.83, "PBEsol": -1.07}, "principal_values_in_HSE06_MHz": [15.0, 14.7, 12.3], "axis_of_b_in_HSE06": "-0.25 -0.52 0.81"}, {"nucleus": "¹⁷O", "count": 1, "place_Å": "-4.37 -1.43 3.47", "from_the_nearest_atom_with_the_most_spin_Å": 2.14, "neighbours": "4 Hf at 2.12 to 2.28 Å", "spin_on_each_atom": {"HSE06": 0.085, "DD-PBE0": 0.085, "r²SCAN": 0.081, "PBEsol": 0.074}, "spin_in_its_sphere_in_HSE06": {"p": 0.017}, "isotropic_a_MHz": {"HSE06": -0.7, "DD-PBE0": -0.72, "r²SCAN": -6.08, "PBEsol": 1.08}, "core's_part_of_a_in_HSE06_MHz": 3.51, "axial_b_MHz": {"HSE06": -6.84, "DD-PBE0": -6.83, "r²SCAN": -6.61, "PBEsol": -5.83}, "principal_values_in_HSE06_MHz": [-14.4, 7.25, 5.03], "axis_of_b_in_HSE06": "-0.61 0.71 0.36", "quadrupole_coupling_eQVzz/h_MHz": {"HSE06": -0.51, "DD-PBE0": -0.51, "r²SCAN": -0.5, "PBEsol": -0.45}, "η_in_HSE06": 0.29}, {"nucleus": "¹⁷⁷Hf", "count": 1, "place_Å": "-4.37 0.12 -0.67", "from_the_nearest_atom_with_the_most_spin_Å": 3.6, "neighbours": "7 O at 2.04 to 2.24 Å", "spin_on_each_atom": {"HSE06": 0.009, "DD-PBE0": 0.009, "r²SCAN": 0.011, "PBEsol": 0.013}, "spin_in_its_sphere_in_HSE06": {"d": 0.009}, "isotropic_a_MHz": {"HSE06": 9.88, "DD-PBE0": 9.89, "r²SCAN": 7.67, "PBEsol": 8.52}, "axial_b_MHz": {"HSE06": -0.34, "DD-PBE0": -0.34, "r²SCAN": -0.32, "PBEsol": -0.34}, "principal_values_in_HSE06_MHz": [10.3, 10.1, 9.21], "axis_of_b_in_HSE06": "0.48 0.75 0.45"}, {"nucleus": "¹⁷O", "count": 1, "place_Å": "-3.67 -3.99 3.57", "from_the_nearest_atom_with_the_most_spin_Å": 3.84, "neighbours": "4 Hf at 2.14 to 2.24 Å", "spin_on_each_atom": {"HSE06": 0.042, "DD-PBE0": 0.042, "r²SCAN": 0.04, "PBEsol": 0.039}, "spin_in_its_sphere_in_HSE06": {"p": 0.011}, "isotropic_a_MHz": {"HSE06": -2.3, "DD-PBE0": -2.26, "r²SCAN": -4.91, "PBEsol": -0.72}, "core's_part_of_a_in_HSE06_MHz": 2.08, "axial_b_MHz": {"HSE06": -3.39, "DD-PBE0": -3.43, "r²SCAN": -3.37, "PBEsol": -3.18}, "principal_values_in_HSE06_MHz": [-9.08, 1.33, 0.86], "axis_of_b_in_HSE06": "0.86 0.22 -0.46", "quadrupole_coupling_eQVzz/h_MHz": {"HSE06": -0.77, "DD-PBE0": -0.76, "r²SCAN": -0.69, "PBEsol": -0.66}, "η_in_HSE06": 0.22}], "agreement_between_methods": {"about": "Each is against HSE06. The overlap is 1 − Σ|s − s′|/Σ(|s| + |s′|) over all atoms, and is 1 where their spins are the same. The counts and the mean are over the shells above that have a principal value of 5 MHz or more in HSE06, and the mean is of the changes' sizes, in the principal value whose axis lies nearest to that of HSE06's largest. DD-PBE0 has nearly HSE06's share of exact exchange in this host, so their agreement is little test.", "DD-PBE0": {"overlap_of_the_atoms'_spins": 0.99, "shells_with_the_same_sign_of_a": "7 of 7", "same_strongest_shell": true, "mean_change_in_the_largest_principal_value_percent": 3}, "r²SCAN": {"overlap_of_the_atoms'_spins": 0.95, "shells_with_the_same_sign_of_a": "7 of 7", "same_strongest_shell": true, "mean_change_in_the_largest_principal_value_percent": 31}, "PBEsol": {"overlap_of_the_atoms'_spins": 0.88, "shells_with_the_same_sign_of_a": "6 of 7", "same_strongest_shell": false, "mean_change_in_the_largest_principal_value_percent": 64}}, "host_crystal": {"space_group": "P2_1/c", "primitive_cell_Å": ["5.1136 0.0000 -0.0068", "0.0000 5.1816 0.0000", "-0.8647 0.0000 5.2237"], "supercell_matrix": [[-1, 2, -1], [1, 2, 1], [2, -1, -1]], "nearest_image_Å": 12.4}, "run_times": ["a rough start in PBEsol or PBEsol+U, an HSE06 relaxation, and the couplings in HSE06 and then in the three other methods, in VASP (145 atoms): 6,607 s on 16 vCPUs (AMD EPYC)."]}